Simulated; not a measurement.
{"formula": "Cu2MgO4", "space_group": "R3m", "property": "relaxed structure and formation energy", "method": {"name": "r²SCAN", "program": "dft", "known_error": "On oxides and halides in our tests, it missed measured formation enthalpies by 0.07 eV per atom and volumes by 1% on average. Its competing phases and elements may have used any of our builds. Put on one zero, their energies agreed within 0.13 meV per atom in nine of ten, but about one magnetic run in fifty ended in another state."}, "notes": ["A learned potential took the relaxation's first steps, and DFT finished it. No distortion of lower symmetry was looked for, except any that an order of spins or orbitals brings, so the crystal may be unstable against one.", "The hull is built from a list of measured and predicted phases of these elements, in the same method. Most of those were relaxed by a learned potential and then loosely by DFT, which in a few left the potential's cell as it was.", "In our tests the cohesive energies of 22 transition metals missed by 0.4 eV per atom on average, and a compound carries its elements' errors in proportion.", "A label such as Cu1 counts that element's sites, in the structure's order.", "The formation energy is relative to fcc Cu, hcp Mg and O₂ molecules.", "Without a U, r²SCAN can turn an insulating oxide or halide with moments into a metal.", "r²SCAN can give a metal moments that are too large, or that the real one lacks, and can choose the wrong order."], "caution": "Some of these results are doubtful; see the notes after them.", "values": {"formation_energy_eV_per_atom": -1.223, "energy_above_hull_meV_per_atom": 74, "cohesive_energy_eV_per_atom": 4.2, "band_gap_eV": 0.0, "states_at_fermi_level_per_eV_per_atom": 0.23, "unenhanced_sommerfeld_coefficient_mJ_per_K2_per_mol_of_atoms": 0.53, "density_g_per_cm3": 5.07, "volume_Å3_per_atom": 10.08, "magnetic_order": "antiferromagnetic", "kind_of_order_is_decided_in_this_method": true, "net_moment_μB_per_formula_unit": 0.0, "dimensions_of_bonding": 3, "is_polar": true, "nearest_neighbours_Å": {"Cu–O": 1.91, "Mg–O": 1.93}, "neighbours": {"Cu1": "4 O (3 at 1.91 and 1 at 1.94 Å) [CuO₄ tetrahedron]", "Cu2": "6 O at 1.94 to 2.03 Å [CuO₆ octahedron, angles 85 to 95°]", "Mg1": "4 O (3 at 1.93 and 1 at 2.00 Å) [MgO₄ tetrahedron]", "Mg2": "6 O (3 at 2.01 and 3 at 2.05 Å) [MgO₆ octahedron, angles 83 to 96°]", "O1": "3 Cu at 1.99 Å and 1 Mg at 2.00 Å", "O2": "4 Cu (1 at 1.94 and 3 at 2.03 Å)", "O3": "3 Cu (1 at 1.91 and 2 at 1.97 Å) and 1 Mg at 2.05 Å", "O4": "2 Mg at 1.93 and 2.01 Å and 2 Cu at 1.94 Å"}, "shortest_distances_of_other_pairs_Å": {"Cu–Mg": 2.89, "Cu–Cu": 2.9, "Mg–Mg": 3.45}, "lowest_mixture_of_other_formulas": [{"formula": "Cu3O4", "space_group": "P2_1/c", "share_of_atoms": 0.667, "formation_energy_eV_per_atom": -0.668, "structure_is_by_analogy": true}, {"formula": "MgO", "space_group": "Fm-3m", "share_of_atoms": 0.286, "formation_energy_eV_per_atom": -2.973, "structure_is_from": "the Materials Project"}, {"formula": "O2", "space_group": "C2/m", "share_of_atoms": 0.048, "formation_energy_eV_per_atom": -0.028, "structure_is_from": "the Materials Project"}], "energy_above_that_mixture_meV_per_atom": 74}, "structure": {"cell": {"a": 5.854, "c": 14.271}, "sites": [["Cu", "3a", 0, 0, 0], ["Cu", "9b", 0.165, 0.835, 0.4535], ["Mg", "3a", 0, 0, 0.2377], ["Mg", "3a", 0, 0, 0.6191], ["O", "3a", 0, 0, 0.3781], ["O", "3a", 0, 0, 0.864], ["O", "9b", 0.1559, 0.8441, 0.7108], ["O", "9b", 0.181, 0.819, 0.1957]], "relaxed_in": "r²SCAN", "before_relaxation": {"source": "a calculated one from the Materials Project", "space_group": "R3m", "cell": {"a": 5.956, "c": 14.41}, "sites": [["Cu", "3a", 0, 0, 0], ["Cu", "9b", 0.1656, 0.8344, 0.4527], ["Mg", "3a", 0, 0, 0.2328], ["Mg", "3a", 0, 0, 0.6192], ["O", "3a", 0, 0, 0.3708], ["O", "3a", 0, 0, 0.8691], ["O", "9b", 0.1532, 0.8468, 0.7144], ["O", "9b", 0.1832, 0.8168, 0.1928]]}}, "notes_on_the_results": {"notes": ["The states at the Fermi level are averaged over about 0.1 eV. Its bands overlap so little that this average may be what gives it most of them, so they and the Sommerfeld coefficient are only rough.", "Through its 4 O, Cu1 shares corners with 9 Cu (Cu–O–Cu 122 to 123°) and 3 Mg. Through its 6 O, Cu2 shares edges with 4 Cu and 2 Mg, and corners with 3 Cu (Cu–O–Cu 122 to 123°) and 3 Mg. Through its 4 O, Mg1 shares corners with 9 Cu and 3 Mg (Mg–O–Mg 122°). Through its 6 O, Mg2 shares edges with 6 Cu, and corners with 3 Cu and 3 Mg (Mg–O–Mg 122°).", "Another structure of this formula, one from the Materials Project in space group I4_1/a, lies 62 meV per atom below the crystal. That structure has a formation energy of −1.285 eV per atom and 9.6 Å³ per atom, and is listed with 14 atoms in its primitive cell. On its own mesh of k-points, that structure's gap is 0.9 eV in r²SCAN (a full calculation, which looks between those k-points, may find it up to 1 eV narrower, or closed).", "In its magnetic order, a distortion strains the crystal by up to 1.5% and shifts atoms by up to 0.05 Å, which is averaged out in the structure that is given. Before that averaging, 1/3 of Cu2 has 6 O at 1.93 to 2.03 Å and 2/3 has 6 O at 1.94 to 2.03 Å.", "It has no gap, as the valence and conduction bands overlap, by at least 0.15 eV."]}, "run_times": {"relaxation_and_ground_state": ["The learned potential PET-MAD, first guess at the structure, which DFT may not use (14 atoms): 12 s on 4 vCPUs (AMD EPYC).", "r²SCAN single point (14 atoms, 4×4×4 k-mesh, spin-polarised): 59 s on 4 vCPUs (AMD EPYC).", "r²SCAN relaxation, 3 runs (spin-polarised): from 22 s (14 atoms, 7×7×7 k-mesh, 7 steps) to 57 s (28 atoms, 150 k-points, 6 steps) on 16 vCPUs (AMD EPYC), summing to 2.2 min.", "r²SCAN single point, 3 runs (14 atoms, 6×6×6 k-mesh, light settings): from 10 s to 19 s (spin-polarised) on 4 vCPUs (AMD EPYC), summing to 46 s.", "r²SCAN single point, 11 runs (spin-polarised): from 12 s (14 atoms, 6×6×6 k-mesh, light settings) to 73 s (28 atoms, 392 k-points) on 16 vCPUs (AMD EPYC), summing to 5.5 min.", "r²SCAN single point with band energies, 2 runs (28 atoms, 392 k-points, spin-polarised): 81 s (bands at 24 k-points) and 2.8 min (bands at 251 k-points) on 16 vCPUs (AMD EPYC).", "Together these used 3.3 vCPU-hours."]}}